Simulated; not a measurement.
{"series": "Core levels of the products of the adsorption of SiH3(NMe2) on Ru(0001)", "what_changes": "how the surface is ended", "about": "These values are gathered from the members' own records, and the series may have further members that aren't given here. A pair of members is compared in the methods that have both. The methods disagree on it if two put it in opposite orders, each by more than any stated margin, and it's otherwise too close to tell if one is within that margin. Signs are counted likewise. A percentage is null where the mean size is within the margin. Agreement between methods doesn't show that they're right.", "quantities": [{"quantity": "Si 2p3/2 binding energy from the Fermi level, in eV", "methods_and_checks": ["Plane-wave PAW DFT in VASP 6.6.1, as the difference of total energies with and without a core hole, corrected on a surface for the hole's periodic images. Each functional takes the same structure, which r²SCAN+rVV10 in our DFT code relaxed, mostly from a learned potential's proposal. Each element's binding energies are tied to one measured line, so the functionals' agreement on their size shows little, and it's their changes between members that test them. The runs have a frozen core, and on our test molecules r²SCAN's 2p shifts of Al, Si, P and S were on average 6 to 7% larger than all-electron PySCF's, by up to 0.6 eV, and some metals' were off by as large a share or more. A small shift whose initial- and final-state parts nearly cancel can be off by a larger one. A member with unlike atoms of an element gives the sort that its note names. Unless the quantity names an element, that atom can be of another element from one member to the next, as the one that binds comes first. Outside metals each face has its own zero, its vacuum level, so a change of binding energy between faces includes that of their potentials, and spectra wouldn't show it as it stands. Members can differ in their site and coverage, and their own records have the known errors."], "members": [{"member": "bare Ru(0001)", "note": "2p3/2 of Si in C2H6NSi, bonded to N, and to 3 Ru of the surface; its sort is unchecked against measurements", "r²SCAN": 99.54, "RPBE": 99.58, "PBEsol": 99.65}, {"member": "Ru(0001), with a quarter layer of O in hcp hollows (2×2)", "note": "2p3/2 of Si in C2H7NSi, bonded to N and H, and to 3 Ru of the surface; its sort is unchecked against measurements", "r²SCAN": 99.78, "RPBE": 99.82, "PBEsol": 99.87}], "agreement": {"margin": 0.1, "all methods": {"on_each_member's_sign": {"agree": 2, "disagree": 0}, "on_each_pair's_order": {"agree": 1, "disagree": 0}}, "RPBE against r²SCAN": {"on_each_member's_sign": {"agree": 2, "disagree": 0}, "on_each_pair's_order": {"agree": 1, "disagree": 0}, "mean_difference": 0.04, "mean_absolute_difference_as_percent_of_the_mean_size": 0.0, "mean_absolute_difference_in_changes_between_members_as_percent_of_their_mean_size": 0.0}, "PBEsol against r²SCAN": {"on_each_member's_sign": {"agree": 2, "disagree": 0}, "on_each_pair's_order": {"agree": 1, "disagree": 0}, "mean_difference": 0.1, "mean_absolute_difference_as_percent_of_the_mean_size": 0.1, "mean_absolute_difference_in_changes_between_members_as_percent_of_their_mean_size": 8.3}}}, {"quantity": "shift from free SiH3(NMe2)'s Si bonded to 3 H and N, in eV", "methods_and_checks": ["Plane-wave PAW DFT in VASP 6.6.1, as the difference of total energies with and without a core hole, corrected on a surface for the hole's periodic images. Each functional takes the same structure, which r²SCAN+rVV10 in our DFT code relaxed, mostly from a learned potential's proposal. Each element's binding energies are tied to one measured line, so the functionals' agreement on their size shows little, and it's their changes between members that test them. The runs have a frozen core, and on our test molecules r²SCAN's 2p shifts of Al, Si, P and S were on average 6 to 7% larger than all-electron PySCF's, by up to 0.6 eV, and some metals' were off by as large a share or more. A small shift whose initial- and final-state parts nearly cancel can be off by a larger one. A member with unlike atoms of an element gives the sort that its note names. Unless the quantity names an element, that atom can be of another element from one member to the next, as the one that binds comes first. Outside metals each face has its own zero, its vacuum level, so a change of binding energy between faces includes that of their potentials, and spectra wouldn't show it as it stands. Members can differ in their site and coverage, and their own records have the known errors."], "members": [{"member": "bare Ru(0001)", "note": "2p3/2 of Si in C2H6NSi, bonded to N, and to 3 Ru of the surface; counted from free SiH3(NMe2)'s Si bonded to 3 H and N; its sort is unchecked against measurements", "r²SCAN": -2.12, "RPBE": -2.21, "PBEsol": -1.86}, {"member": "Ru(0001), with a quarter layer of O in hcp hollows (2×2)", "note": "2p3/2 of Si in C2H7NSi, bonded to N and H, and to 3 Ru of the surface; counted from free SiH3(NMe2)'s Si bonded to 3 H and N; its sort is unchecked against measurements", "r²SCAN": -1.72, "RPBE": -1.82, "PBEsol": -1.51}], "agreement": {"margin": 0.1, "all methods": {"on_each_member's_sign": {"agree": 2, "disagree": 0}, "on_each_pair's_order": {"agree": 1, "disagree": 0}}, "RPBE against r²SCAN": {"on_each_member's_sign": {"agree": 2, "disagree": 0}, "on_each_pair's_order": {"agree": 1, "disagree": 0}, "mean_difference": -0.095, "mean_absolute_difference_as_percent_of_the_mean_size": 4.9, "mean_absolute_difference_in_changes_between_members_as_percent_of_their_mean_size": 2.5}, "PBEsol against r²SCAN": {"on_each_member's_sign": {"agree": 2, "disagree": 0}, "on_each_pair's_order": {"agree": 1, "disagree": 0}, "mean_difference": 0.235, "mean_absolute_difference_as_percent_of_the_mean_size": 12.2, "mean_absolute_difference_in_changes_between_members_as_percent_of_their_mean_size": 12.5}}}, {"quantity": "N 1s binding energy from the Fermi level, in eV", "methods_and_checks": ["Plane-wave PAW DFT in VASP 6.6.1, as the difference of total energies with and without a core hole, corrected on a surface for the hole's periodic images. Each functional takes the same structure, which r²SCAN+rVV10 in our DFT code relaxed, mostly from a learned potential's proposal. Each element's binding energies are tied to one measured line, so the functionals' agreement on their size shows little, and it's their changes between members that test them. The runs have a frozen core, and on our test molecules r²SCAN's 2p shifts of Al, Si, P and S were on average 6 to 7% larger than all-electron PySCF's, by up to 0.6 eV, and some metals' were off by as large a share or more. A small shift whose initial- and final-state parts nearly cancel can be off by a larger one. A member with unlike atoms of an element gives the sort that its note names. Unless the quantity names an element, that atom can be of another element from one member to the next, as the one that binds comes first. Outside metals each face has its own zero, its vacuum level, so a change of binding energy between faces includes that of their potentials, and spectra wouldn't show it as it stands. Members can differ in their site and coverage, and their own records have the known errors."], "members": [{"member": "bare Ru(0001)", "note": "1s of N in C2H6NSi, bonded to 2 C and Si; its sort is unchecked against measurements", "r²SCAN": 398.38, "RPBE": 398.43, "PBEsol": 398.52}, {"member": "Ru(0001), with a quarter layer of O in hcp hollows (2×2)", "note": "1s of N in C2H7NSi, bonded to 2 C and Si; its sort is unchecked against measurements", "r²SCAN": 398.61, "RPBE": 398.66, "PBEsol": 398.75}], "agreement": {"margin": 0.1, "all methods": {"on_each_member's_sign": {"agree": 2, "disagree": 0}, "on_each_pair's_order": {"agree": 1, "disagree": 0}}, "RPBE against r²SCAN": {"on_each_member's_sign": {"agree": 2, "disagree": 0}, "on_each_pair's_order": {"agree": 1, "disagree": 0}, "mean_difference": 0.05, "mean_absolute_difference_as_percent_of_the_mean_size": 0.0, "mean_absolute_difference_in_changes_between_members_as_percent_of_their_mean_size": 0.0}, "PBEsol against r²SCAN": {"on_each_member's_sign": {"agree": 2, "disagree": 0}, "on_each_pair's_order": {"agree": 1, "disagree": 0}, "mean_difference": 0.14, "mean_absolute_difference_as_percent_of_the_mean_size": 0.0, "mean_absolute_difference_in_changes_between_members_as_percent_of_their_mean_size": 0.0}}}, {"quantity": "shift from free SiH3(NMe2)'s N bonded to 2 C and Si, in eV", "methods_and_checks": ["Plane-wave PAW DFT in VASP 6.6.1, as the difference of total energies with and without a core hole, corrected on a surface for the hole's periodic images. Each functional takes the same structure, which r²SCAN+rVV10 in our DFT code relaxed, mostly from a learned potential's proposal. Each element's binding energies are tied to one measured line, so the functionals' agreement on their size shows little, and it's their changes between members that test them. The runs have a frozen core, and on our test molecules r²SCAN's 2p shifts of Al, Si, P and S were on average 6 to 7% larger than all-electron PySCF's, by up to 0.6 eV, and some metals' were off by as large a share or more. A small shift whose initial- and final-state parts nearly cancel can be off by a larger one. A member with unlike atoms of an element gives the sort that its note names. Unless the quantity names an element, that atom can be of another element from one member to the next, as the one that binds comes first. Outside metals each face has its own zero, its vacuum level, so a change of binding energy between faces includes that of their potentials, and spectra wouldn't show it as it stands. Members can differ in their site and coverage, and their own records have the known errors."], "members": [{"member": "bare Ru(0001)", "note": "1s of N in C2H6NSi, bonded to 2 C and Si; counted from free SiH3(NMe2)'s N bonded to 2 C and Si; its sort is unchecked against measurements", "r²SCAN": -0.92, "RPBE": -1.01, "PBEsol": -0.81}, {"member": "Ru(0001), with a quarter layer of O in hcp hollows (2×2)", "note": "1s of N in C2H7NSi, bonded to 2 C and Si; counted from free SiH3(NMe2)'s N bonded to 2 C and Si; its sort is unchecked against measurements", "r²SCAN": -0.52, "RPBE": -0.63, "PBEsol": -0.45}], "agreement": {"margin": 0.1, "all methods": {"on_each_member's_sign": {"agree": 2, "disagree": 0}, "on_each_pair's_order": {"agree": 1, "disagree": 0}}, "RPBE against r²SCAN": {"on_each_member's_sign": {"agree": 2, "disagree": 0}, "on_each_pair's_order": {"agree": 1, "disagree": 0}, "mean_difference": -0.1, "mean_absolute_difference_as_percent_of_the_mean_size": 13.9, "mean_absolute_difference_in_changes_between_members_as_percent_of_their_mean_size": 5.0}, "PBEsol against r²SCAN": {"on_each_member's_sign": {"agree": 2, "disagree": 0}, "on_each_pair's_order": {"agree": 1, "disagree": 0}, "mean_difference": 0.09, "mean_absolute_difference_as_percent_of_the_mean_size": 12.5, "mean_absolute_difference_in_changes_between_members_as_percent_of_their_mean_size": 10.0}}}, {"quantity": "C 1s binding energy from the Fermi level, in eV", "methods_and_checks": ["Plane-wave PAW DFT in VASP 6.6.1, as the difference of total energies with and without a core hole, corrected on a surface for the hole's periodic images. Each functional takes the same structure, which r²SCAN+rVV10 in our DFT code relaxed, mostly from a learned potential's proposal. Each element's binding energies are tied to one measured line, so the functionals' agreement on their size shows little, and it's their changes between members that test them. The runs have a frozen core, and on our test molecules r²SCAN's 2p shifts of Al, Si, P and S were on average 6 to 7% larger than all-electron PySCF's, by up to 0.6 eV, and some metals' were off by as large a share or more. A small shift whose initial- and final-state parts nearly cancel can be off by a larger one. A member with unlike atoms of an element gives the sort that its note names. Unless the quantity names an element, that atom can be of another element from one member to the next, as the one that binds comes first. Outside metals each face has its own zero, its vacuum level, so a change of binding energy between faces includes that of their potentials, and spectra wouldn't show it as it stands. Members can differ in their site and coverage, and their own records have the known errors."], "members": [{"member": "bare Ru(0001)", "note": "1s of C in C2H6NSi, bonded to 3 H and N; its own record has a doubt; its sort is unchecked against measurements. With a hole in every cell the work function is under 2 eV, so the species probably draws too many electrons.", "r²SCAN": 285.79, "RPBE": 285.82, "PBEsol": 285.71}, {"member": "Ru(0001), with a quarter layer of O in hcp hollows (2×2)", "note": "1s of C in C2H7NSi, bonded to 3 H and N; its own record has a doubt; its sort is unchecked against measurements. With a hole in every cell the work function is under 2 eV, so the species probably draws too many electrons.", "r²SCAN": 285.92, "RPBE": 286.02, "PBEsol": 285.88}], "agreement": {"margin": 0.1, "all methods": {"on_each_member's_sign": {"agree": 2, "disagree": 0}, "on_each_pair's_order": {"agree": 1, "disagree": 0}}, "RPBE against r²SCAN": {"on_each_member's_sign": {"agree": 2, "disagree": 0}, "on_each_pair's_order": {"agree": 1, "disagree": 0}, "mean_difference": 0.065, "mean_absolute_difference_as_percent_of_the_mean_size": 0.0, "mean_absolute_difference_in_changes_between_members_as_percent_of_their_mean_size": 53.8}, "PBEsol against r²SCAN": {"on_each_member's_sign": {"agree": 2, "disagree": 0}, "on_each_pair's_order": {"agree": 1, "disagree": 0}, "mean_difference": -0.06, "mean_absolute_difference_as_percent_of_the_mean_size": 0.0, "mean_absolute_difference_in_changes_between_members_as_percent_of_their_mean_size": 30.8}}}, {"quantity": "shift from free SiH3(NMe2)'s C bonded to 3 H and N, in eV", "methods_and_checks": ["Plane-wave PAW DFT in VASP 6.6.1, as the difference of total energies with and without a core hole, corrected on a surface for the hole's periodic images. Each functional takes the same structure, which r²SCAN+rVV10 in our DFT code relaxed, mostly from a learned potential's proposal. Each element's binding energies are tied to one measured line, so the functionals' agreement on their size shows little, and it's their changes between members that test them. The runs have a frozen core, and on our test molecules r²SCAN's 2p shifts of Al, Si, P and S were on average 6 to 7% larger than all-electron PySCF's, by up to 0.6 eV, and some metals' were off by as large a share or more. A small shift whose initial- and final-state parts nearly cancel can be off by a larger one. A member with unlike atoms of an element gives the sort that its note names. Unless the quantity names an element, that atom can be of another element from one member to the next, as the one that binds comes first. Outside metals each face has its own zero, its vacuum level, so a change of binding energy between faces includes that of their potentials, and spectra wouldn't show it as it stands. Members can differ in their site and coverage, and their own records have the known errors."], "members": [{"member": "bare Ru(0001)", "note": "1s of C in C2H6NSi, bonded to 3 H and N; counted from free SiH3(NMe2)'s C bonded to 3 H and N; its own record has a doubt; its sort is unchecked against measurements. With a hole in every cell the work function is under 2 eV, so the species probably draws too many electrons.", "r²SCAN": -0.71, "RPBE": -0.79, "PBEsol": -0.65}, {"member": "Ru(0001), with a quarter layer of O in hcp hollows (2×2)", "note": "1s of C in C2H7NSi, bonded to 3 H and N; counted from free SiH3(NMe2)'s C bonded to 3 H and N; its own record has a doubt; its sort is unchecked against measurements. With a hole in every cell the work function is under 2 eV, so the species probably draws too many electrons.", "r²SCAN": -0.42, "RPBE": -0.43, "PBEsol": -0.35}], "agreement": {"margin": 0.1, "all methods": {"on_each_member's_sign": {"agree": 2, "disagree": 0}, "on_each_pair's_order": {"agree": 1, "disagree": 0}}, "RPBE against r²SCAN": {"on_each_member's_sign": {"agree": 2, "disagree": 0}, "on_each_pair's_order": {"agree": 1, "disagree": 0}, "mean_difference": -0.045, "mean_absolute_difference_as_percent_of_the_mean_size": 8.0, "mean_absolute_difference_in_changes_between_members_as_percent_of_their_mean_size": 24.1}, "PBEsol against r²SCAN": {"on_each_member's_sign": {"agree": 2, "disagree": 0}, "on_each_pair's_order": {"agree": 1, "disagree": 0}, "mean_difference": 0.065, "mean_absolute_difference_as_percent_of_the_mean_size": 11.5, "mean_absolute_difference_in_changes_between_members_as_percent_of_their_mean_size": 3.4}}}, {"quantity": "shift from the substrate's own line, of a surface atom that the species has changed, in eV", "methods_and_checks": ["Plane-wave PAW DFT in VASP 6.6.1, as the difference of total energies with and without a core hole, corrected on a surface for the hole's periodic images. Each functional takes the same structure, which r²SCAN+rVV10 in our DFT code relaxed, mostly from a learned potential's proposal. Each element's binding energies are tied to one measured line, so the functionals' agreement on their size shows little, and it's their changes between members that test them. The runs have a frozen core, and on our test molecules r²SCAN's 2p shifts of Al, Si, P and S were on average 6 to 7% larger than all-electron PySCF's, by up to 0.6 eV, and some metals' were off by as large a share or more. A small shift whose initial- and final-state parts nearly cancel can be off by a larger one. A member with unlike atoms of an element gives the sort that its note names. Unless the quantity names an element, that atom can be of another element from one member to the next, as the one that binds comes first. Outside metals each face has its own zero, its vacuum level, so a change of binding energy between faces includes that of their potentials, and spectra wouldn't show it as it stands. Members can differ in their site and coverage, and their own records have the known errors."], "members": [{"member": "bare Ru(0001)", "note": "3d5/2 of surface Ru bonded to H and 9 Ru, and to Si of the species; its sort is unchecked against measurements", "r²SCAN": -0.38, "RPBE": -0.37, "PBEsol": -0.38}, {"member": "Ru(0001), with a quarter layer of O in hcp hollows (2×2)", "note": "3d5/2 of surface Ru bonded to H and 9 Ru, and to Si of the species; its sort is unchecked against measurements", "r²SCAN": -0.3, "RPBE": -0.28, "PBEsol": -0.3}], "agreement": {"margin": 0.1, "all methods": {"on_each_member's_sign": {"agree": 2, "disagree": 0}, "on_each_pair's_order": {"agree": 0, "disagree": 0, "too_close_to_tell": 1}}, "RPBE against r²SCAN": {"on_each_member's_sign": {"agree": 2, "disagree": 0}, "on_each_pair's_order": {"agree": 0, "disagree": 0, "too_close_to_tell": 1}, "mean_difference": 0.015, "mean_absolute_difference_as_percent_of_the_mean_size": 4.4, "mean_absolute_difference_in_changes_between_members_as_percent_of_their_mean_size": null}, "PBEsol against r²SCAN": {"on_each_member's_sign": {"agree": 2, "disagree": 0}, "on_each_pair's_order": {"agree": 0, "disagree": 0, "too_close_to_tell": 1}, "mean_difference": 0.0, "mean_absolute_difference_as_percent_of_the_mean_size": 0.0, "mean_absolute_difference_in_changes_between_members_as_percent_of_their_mean_size": null}}}]}